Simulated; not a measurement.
{"formula": "Sr2SmCu2NbO8", "space_group": "I4/mcm", "property": "altermagnetism and spin splitting", "method": {"name": "r²SCAN+U (U = 3 eV on Cu)", "program": "our DFT code", "known_error": "Its classing of a given order agreed with a second analysis for all 137 antiferromagnets in our tests, and r²SCAN overstated the largest splitting by 40% in the one metal that we set against photoemission (Yang et al., arXiv:2405.12575)."}, "notes": ["These values belong to the calculated collinear order, which may well not be the real one, and another order would have others.", "The class leaves out the moments of the 4f electrons that are held in the core, and so holds only while those have no order of their own.", "The remaining notes are on the crystal's structure and ground state.", "Sm is calculated as trivalent, with its 4f electrons held in the core, so their moment and levels are left out. Its PAW file is pslibrary's, regenerated with an added f projector that was set by agreement with VASP.", "Sm's empty 4f level may really lie below the conduction band, and narrow the gap.", "In our tests on ten oxides and oxychlorides of divalent Cu, the gap in r²SCAN with a U missed measured ones by 0.4 eV on average, and was from 1.0 too narrow to 0.4 too wide.", "r²SCAN+U can choose the wrong magnetic order, or give one to a crystal that really has none."], "values": {"is_altermagnet_without_4f_moments": true, "largest_spin_moment_within_a_sphere_without_4f_moments_μB": 0.6, "wave_type": "g", "mean_splitting_in_the_top_1_eV_of_filled_states_eV": 0.003, "mean_splitting_in_the_bottom_1_eV_of_empty_states_eV": 0.0, "largest_splitting_in_those_filled_states_eV": 0.028, "is_clearly_below_other_sorts_of_order": false, "best_other_order_less_best_altermagnet_meV_per_magnetic_atom": 0.0}, "structure": {"cell": {"a": 5.478, "c": 23.345}, "sites": [["Sr", "8g", 0, 0.5, 0.0997], ["Sm", "4b", 0, 0.5, 0.25], ["Cu", "8f", 0, 0, 0.1785], ["Nb", "4c", 0, 0, 0], ["O", "8f", 0, 0, 0.0834], ["O", "8h", 0.1845, 0.6845, 0], ["O", "16l", 0.247, 0.747, 0.3142]], "relaxed_in": "r²SCAN+U (U = 3 eV on Cu)", "starting_structure": "a calculated one from the Materials Project"}, "ground_state": {"method": "r²SCAN+U", "program": "our DFT code", "energy_above_hull_meV_per_atom": 0, "magnetic_order_without_4f_moments": "antiferromagnetic"}, "notes_on_the_results": {"notes": ["In the calculated order, spins are opposed in all of the Cu–Cu pairs at 3.34 Å and in all at 3.87 Å. The real crystal's pattern can be another.", "It is an altermagnet, of g-wave type. No translation or inversion takes one spin's atoms to the other's, but a twofold rotation does. So the two spins' bands are split, with a sign that changes across four surfaces through Γ. Of the orders that were searched, the best that isn't an altermagnet lies 4.3 meV per Cu higher. That compares the best order of each sort on the structure and k-points of the search's rougher runs, and so leaves out what each gains by relaxing. An order that alternates from cell to cell is no altermagnet. For each of the 3 distinct ways to double the cell, the one that is most like this order was also run, with no atom moved from this order's own relaxed structure. The lowest of those, which alternates across the (001) planes, lies within 0.5 meV per Cu of it, which is too close to rank. The energy that is given for the best other order counts the lowest of the doubled cells too.", "The splittings leave out spin–orbit coupling, and are between each band and the same band of the other spin at its k-point. A mean splitting is over a mesh of 251 k-points that is skewed to keep off the planes where symmetry allows no splitting. The largest splitting found in the top 1 eV of the filled states is 0.028 eV, between −0.98 and −0.95 eV from the valence top, at a point near k = (0.35, 0.26, 0.08). Bands are paired in order of energy, which understates a splitting where they cross. Here k is in the reciprocal axes of the conventional cell."]}, "run_times": {"this_property": ["Our DFT code, r²SCAN+U single point with band energies (28 atoms, 100 k-points, bands at 125 k-points, spin-polarised): 65 s on 16 vCPUs (AMD EPYC).", "Our DFT code, r²SCAN+U single point, 4 runs (spin-polarised): from 15 s (28 atoms, 72 k-points) to 79 s (56 atoms, 36 k-points) on 16 vCPUs, summing to 3.0 min.", "Together these used 66 vCPU-minutes."]}}